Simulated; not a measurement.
{"formula": "Na6PdF8", "space_group": "Fm-3m", "property": "refractive index and optical absorption", "method": {"name": "r²SCAN by independent particles, moved to HSE06's gap, without excitons, local fields, phonons or spin–orbit coupling", "program": "dft", "known_error": "We have no test on magnets, and in our tests on 54 other crystals with direct gaps over 1.2 eV, it missed the refractive index measured below the gap by 3% on average."}, "notes": ["In a magnet one shift for all transitions is crude, and those within an ion's own shell, which colour many such crystals, are missing. Its magnetic order, with its orbitals, has less symmetry than the given structure, and so adds to any difference between polarisations. Domains, or warmth, would average that part out.", "The onsets share the error of HSE06's gap. In our one test on a magnet of a 4d or 5d metal HSE06's gap was about 2 eV wider than the measured one, and in 44 magnetic insulators of 3d metals it missed by 0.7 eV on average.", "The remaining notes are on the crystal's structure and ground state.", "r²SCAN can choose the wrong magnetic order, or give one to a crystal that really has none."], "caution": "Some of these results are doubtful; see the notes after them.", "structure": {"cell": {"a": 9.243}, "sites": [["Na", "24d", 0, 0.25, 0.25], ["Pd", "4a", 0, 0, 0], ["F", "8c", 0.25, 0.25, 0.25], ["F", "24e", 0.2347, 0, 0]], "relaxed_in": "r²SCAN", "starting_structure": "a calculated one from the Alexandria database"}, "values": {"refractive_index_at_long_wavelengths": 1.41, "electronic_permittivity": 1.98, "refractive_index_at_589_nm": 1.42, "abbe_number": 54, "onset_of_direct_absorption_at_1_per_μm_eV": 4.12, "onset_above_band_gap_eV": 0.12, "onset_of_direct_absorption_at_10_per_μm_eV": 6.79, "direct_absorption_at_589_nm_per_μm": 0, "efficiency_of_an_ideal_solar_cell_0.5_μm_thick_by_direct_absorption_percent": 0.0}, "ground_state": {"method": "r²SCAN", "program": "dft", "energy_above_hull_meV_per_atom": 19, "magnetic_order": "antiferromagnetic"}, "notes_on_the_results": {"notes": ["Every transition is moved up by 1.75 eV, which makes the least direct gap 4.07 eV, as in HSE06. The band gap in HSE06 is 4.01 eV, and without phonons nothing is absorbed between the two.", "The transition across r²SCAN's least direct gap is weak: its Kane energy 2|p|²/m is 0.02 eV, as a mean over polarisations. The first transition at that point whose mean Kane energy is 1 eV or more lies 2.99 eV higher.", "The polarisations' onsets lie close together: their spread, from where one reaches 1 per μm to where all do, is 0.07 eV.", "Up to 11 eV, the mean ε₂, smoothed by 0.1 eV, has peaks of 2.9 at 7.2 eV and 1.3 at 8.0 eV.", "The order of its spins splits polarisations that the given structure makes alike, so the spread of the onsets is unsure, and the birefringence may owe something to that order.", "The remaining notes are on the crystal's structure and ground state.", "Without a U, the gap in r²SCAN of a compound with moments on an open d shell can be several times too narrow."]}, "run_times": {"this_property": ["HSE06 single point (30 atoms, 32 k-points, spin-polarised): 48 s on 16 vCPUs (Intel Xeon).", "r²SCAN single point with independent-particle optics (30 atoms, 108 k-points, 225 bands, k·p interpolation between the k-points, spin-polarised): 99 s on 16 vCPUs (Intel Xeon).", "r²SCAN single point with independent-particle optics (30 atoms, 108 k-points, 1 k-point for the optics, 52 empty bands, spin-polarised): 24 s on 16 vCPUs (Intel Xeon).", "Together these used 46 vCPU-minutes."]}}